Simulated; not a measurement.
{"formula": "Cu2SO4", "space_group": "Fddd", "property": "band gap under pressure", "method": {"name": "r²SCAN+rVV10, from cells of slightly less and more volume with the shape and atoms relaxed, at 0 K", "program": "dft", "known_error": "In our tests of r²SCAN on nine mostly stiff crystals without moments, the gap's dE/d ln V was on average 1.0 eV from the measured one and its dE/dP 7 meV per GPa, though a soft crystal's error per GPa can be many times that."}, "notes": ["The remaining notes are on the crystal's structure and ground state.", "r²SCAN binds monovalent Cu in oxides too weakly against divalent Cu and the metal, by about 0.1 eV for each Cu atom in our test against measurement. So it makes Cu₂O unstable against CuO and Cu, though the real one is stable.", "r²SCAN+rVV10 puts Cu's and Ag's filled d levels too high, so such a compound's gap is typically 0.8 to 1.5 eV too narrow, and can close."], "structure": {"origin_choice": 2, "cell": {"a": 4.298, "b": 10.918, "c": 14.479}, "sites": [["Cu", "16g", 0.125, 0.125, 0.4303], ["S", "8a", 0.125, 0.125, 0.125], ["O", "32h", 0.0709, 0.2971, 0.4355]], "relaxed_in": "r²SCAN+rVV10", "starting_structure": "a calculated one from the Materials Project"}, "values": {"gap_slope_with_pressure_meV_per_GPa": -38.1, "gap_slope_with_log_volume_eV": 1.78, "least_direct_gap_slope_with_log_volume_eV": 1.82, "hydrostatic_bulk_modulus_GPa": 46.7}, "ground_state": {"method": "r²SCAN+rVV10", "program": "dft", "energy_above_hull_meV_per_atom": 86, "band_gap_eV": 1.56, "magnetic_order": "none"}, "notes_on_the_results": {"notes": ["With 2% less and more volume (steps of 0.02 in ln V), and the shape and atoms relaxed, the pressure changes by +1.02 and −0.85 GPa, which is a bulk modulus of 46.7 GPa. Each 1% of volume changes a by 0.67%, b by −0.09% and c by 0.42%.", "The r²SCAN+rVV10 gap changes by −36 meV when squeezed and by +35 meV when stretched, so dE/d ln V is 1.78 eV and dE/dP is −38.1 meV per GPa.", "The least direct gap changes by −36 meV when squeezed and by +37 meV when stretched, so its dE/d ln V is 1.82 eV and its dE/dP is −39.0 meV per GPa."]}, "run_times": {"this_property": ["r²SCAN+rVV10 relaxation in a fixed cell, 6 runs (14 atoms, 240 k-points): from 7 s (2 steps) to 15 s (5 steps) on 16 vCPUs (AMD EPYC), summing to 63 s.", "r²SCAN+rVV10 single point with band energies, 3 runs (14 atoms, 81 k-points, bands at 46 k-points): 11 to 12 s each on 4 vCPUs (AMD EPYC), summing to 35 s.", "Together these used 19 vCPU-minutes."]}}